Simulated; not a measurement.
{"formula": "HgFe(SCN)4", "space_group": "I-4", "property": "effective masses", "method": {"name": "r²SCAN without spin–orbit coupling or phonons, as the bare bands' conductivity masses, averaged over each edge's carriers at 300 K", "program": "The DFT code and BoltzTraP2 26.3.1", "known_error": "We have no test on magnets or on bands as narrow as its holes', whose masses depend strongly on the functional, and whose real carriers often hop as small polarons."}, "notes": ["A carrier's mass is the harmonic mean over directions.", "The distance to the next band is the least at one k-point, among the states within 0.1 eV of the edge.", "The masses are averaged over magnetic domains.", "A density-of-states mass is that of one band with both spins which would hold as many carriers.", "The moments are held in their order, which a real crystal may have lost at 300 K. Another order, even of nearly the same energy, can halve or double a heavy mass.", "Coordinates of k are in the reciprocal axes of the conventional cell.", "The remaining notes are on the crystal's structure and ground state.", "r²SCAN can choose the wrong magnetic order, or give one to a crystal that really has none."], "caution": "Some of these results are doubtful; see the notes after them.", "structure": {"cell": {"a": 11.229, "c": 4.492}, "sites": [["Hg", "2a", 0, 0, 0], ["Fe", "2c", 0, 0.5, 0.25], ["C", "8g", 0.0747, 0.2751, 0.8852], ["N", "8g", 0.045, 0.3603, 0.015], ["S", "8g", 0.119, 0.1582, 0.6993]], "relaxed_in": "r²SCAN", "starting_structure": "a calculated one from the Materials Project"}, "values": {"electron_mass_mₑ": 1.9, "electron_masses_by_direction_mₑ": {"in the ab plane": 1.5, "along c": 4.5}, "electron_density_of_states_mass_mₑ": 1.4, "effective_density_of_conduction_states_at_300_K_per_cm3": 4.2e+19, "conduction_bottom_at": "zone-boundary point k = (1, 0, 0)", "distance_to_the_next_conduction_band_of_its_spin_eV": 0.57, "distance_to_the_conduction_bottom_of_the_other_spin_eV": 0.67, "hole_mass_mₑ": 5.6, "hole_masses_by_direction_mₑ": {"in the ab plane": 4.1, "along c": 22}, "hole_density_of_states_mass_mₑ": 9.2, "effective_density_of_valence_states_at_300_K_per_cm3": 7e+20, "valence_top_at": "near k = (0.6, 0.03, 0.33)", "distance_to_the_next_valence_band_of_its_spin_eV": 1.67, "distance_to_the_valence_top_of_the_other_spin_eV": 1.46}, "ground_state": {"method": "r²SCAN", "program": "dft", "energy_above_hull_meV_per_atom": 298, "magnetic_order": "ferromagnetic", "kind_of_order_is_decided_in_this_method": false}, "notes_on_the_results": {"notes": ["The gap of these bands, 0.47 eV, is well under HSE06's, 2.43, but HSE06 can overstate the gaps of such compounds, so either may be the nearer.", "The real crystal may be a metal, without these band edges.", "The remaining notes are on the crystal's structure and ground state.", "The magnetic order is undecided, since the lowest states are too close to rank with confidence.", "The gap depends on the order: in r²SCAN and on the same k-points, another state, with opposed spins and no net moment, has a gap that is 0.06 eV wider.", "A distortion to a lower symmetry strains the crystal by up to 0.2% and shifts atoms by up to 0.06 Å, which is averaged out in the structure that is given.", "Without a U, the gap in r²SCAN of a compound with moments on an open d shell can be several times too narrow."]}, "run_times": {"this_property": ["r²SCAN single point with band energies, 6 runs (14 atoms, 162 k-points, spin-polarised): from 27 s (bands at 1 k-point) to 61 s (bands at 320 k-points) on 16 vCPUs (AMD EPYC), summing to 4.8 min.", "BoltzTraP2, band interpolation and Boltzmann transport (14 atoms, 2 bands, 633 irreducible k-points): 7 s on 4 vCPUs (AMD EPYC).", "Together these used 77 vCPU-minutes."]}}